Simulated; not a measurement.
{"formula": "ZnS2", "space_group": "Pa-3", "property": "surface energy and band edges", "of": {"face": "(1 1 0)", "termination": "S, with Zn2S2 at 0.85 Å beneath it as cut"}, "method": {"name": "r²SCAN on a slab, with HSE06 for the band edges that are marked so", "program": "dft", "known_error": "In our tests on ten faces, ionisation energies were on average 0.4 eV off in HSE06 and 0.8 in r²SCAN, and up to 1.1 and 1.7 too low (MgO), and seven faces' affinities 0.3 and 0.4 eV off on average, and up to 0.9 and 1.2; the surface energy is untested."}, "notes": ["The band edges are the crystal's own, and leave out the face's states in the gap.", "The cut breaks 16.0 Zn–S (2.52 Å) bonds per nm², for the two new faces together.", "The slab is bare and stoichiometric. A learned potential (PET-OMat) chose its cut and starting positions, from which r²SCAN relaxed it, with its middle held. A reconstruction may have been missed.", "The remaining notes are on the crystal's structure and ground state.", "The gap in r²SCAN is typically 20 to 30% too narrow, by our tests."], "structure": {"cell": {"a": 5.949}, "sites": [["Zn", "4a", 0, 0, 0], ["S", "8c", 0.3994, 0.3994, 0.3994]], "relaxed_in": "r²SCAN", "starting_structure": "a calculated one from the Materials Project", "slab": {"atoms": 60, "thickness_A": 21.0, "surface_cell": {"a": 5.95, "b": 8.41, "gamma": 90.0}}}, "values": {"surface_energy_J_per_m2": 0.58, "ionisation_energy_eV": 5.47, "electron_affinity_eV": 3.66, "ionisation_energy_hse06_eV": 5.88, "electron_affinity_hse06_eV": 3.38, "gap_at_face_eV": 1.6, "empty_surface_states_below_conduction_bottom_eV": 0.21, "tensile_surface_stress_averaged_over_directions_N_per_m": 1.3, "outer_atoms_move_out_from_slab_middle_A": {"S": 0.11}}, "ground_state": {"method": "r²SCAN", "program": "dft", "energy_above_hull_meV_per_atom": 145, "magnetic_order": "none"}, "notes_on_the_results": {"notes": ["Another cut of this face gives 0.49 J/m², as the mean of its two sides."]}, "run_times": {"this_property": ["The learned potential PET-OMat, first guess at the structure, which DFT may not use (12 atoms): 9 s on 4 vCPUs (AMD EPYC).", "The learned potential PET-OMat, screening and relaxations of candidate slabs, 3 runs (at most 128 atoms): from 62 s (1 face) to 7.9 min (9 faces) on 16 vCPUs, summing to 11 min.", "r²SCAN relaxation in a fixed cell, 8 runs (cell with vacuum): from 8 s (24 atoms, 9 k-points, 5 steps) to 47 s (72 atoms, 6 k-points, 8 steps) on 16 vCPUs (AMD EPYC), summing to 3.3 min.", "r²SCAN single point, 8 runs: from 9 s (12 atoms, 72 k-points) to 46 s (36 atoms, 16 k-points, cell with vacuum) on 4 vCPUs (AMD EPYC), summing to 3.2 min.", "r²SCAN single point, 8 runs (cell with vacuum): from 10 s (36 atoms, 6 k-points) to 36 s (60 atoms, 12 k-points) on 16 vCPUs (AMD EPYC), summing to 3.4 min.", "r²SCAN single point with band energies, 4 runs (cell with vacuum): from 53 s (36 atoms, 16 k-points, bands at 28 k-points) to 1.9 min (72 atoms, 8 k-points, bands at 18 k-points) on 16 vCPUs (AMD EPYC), summing to 5.5 min.", "r²SCAN single point with band energies, 2 runs (12 atoms, bands at 1 k-point): 6 s (54 k-points) and 6 s (32 k-points) on 4 vCPUs (AMD EPYC).", "HSE06 single point with band energies (12 atoms, 54 k-points, bands at 1 k-point): 16 s on 16 vCPUs (AMD EPYC).", "HSE06 single point, 4 runs (cell with vacuum): from 27 s (24 atoms, 9 k-points) to 66 s (48 atoms, 3 k-points) on 16 vCPUs (AMD EPYC), summing to 3.5 min.", "Together these used 7.4 vCPU-hours.", "These runs were for 4 cuts of its faces together."]}}